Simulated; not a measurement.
{"formula": "Sr2AuBi", "space_group": "Fm-3m", "property": "lattice thermal conductivity", "of": {"temperature_K": 300}, "method": {"name": "the phonons' Boltzmann equation with three-phonon, four-phonon and isotope scattering, and wave-like tunnelling between branches, on forces from r²SCAN+rVV10", "program": "The DFT code, phono3py 4.13 and FourPhonon 1.3, with our own scripts for the force constants", "known_error": "In our tests near 300 K, some in PBEsol, crystals that were too anharmonic for this method or had imaginary modes came out at 0.3 to 4 times the measured value."}, "notes": ["The crystal is taken as perfectly ordered, and any mixing of its elements on one kind of site, as in a solid solution, would usually lower the conductivity, and greatly if their masses differ widely.", "Wavevectors q are in the reciprocal axes of the conventional cell.", "The vibrations are calculated without spin–orbit coupling, which can shift them with such heavy atoms.", "The remaining notes are on the crystal's structure and ground state.", "Without spin–orbit coupling, the gap in r²SCAN+rVV10 of a compound of Pb, Bi or Po can be far wider than the real one, as it is in PbTe and Bi₂Te₃.", "With spin–orbit coupling a gap in r²SCAN+rVV10 is usually too narrow, so it needn't be nearer the real one than the gap without."], "caution": "Some of these results are doubtful; see the notes after them.", "values": {"conductivity_W_per_m_K": null}, "structure": {"cell": {"a": 7.91}, "sites": [["Sr", "8c", 0.25, 0.25, 0.25], ["Au", "4a", 0, 0, 0], ["Bi", "4b", 0.5, 0.5, 0.5]], "relaxed_in": "r²SCAN+rVV10", "starting_structure": "a calculated one from the Materials Project"}, "ground_state": {"method": "r²SCAN+rVV10", "program": "dft", "energy_above_hull_meV_per_atom": 39, "magnetic_order": "none"}, "notes_on_the_results": {"notes": ["The conductivity isn't settled, since at 300 K the calculated widths of its phonons are on average 11.8% of their frequencies, and we trust this perturbation theory only up to 8%. Without four-phonon scattering, whose calculated rates are unsure once they are so high, the mean width would be 4.6%. The fitted force constants give no imaginary phonon.", "The solution itself came to 0.69 W/(m K), as a mean over directions. That and the figures below may be far off, and count as no values. In our tests, crystals that were too anharmonic mostly came out at 0.4 to 0.9 times their measured conductivities, but CuI at 4 times. The force constants were fitted to the forces in 72 randomly displaced supercells, with Born charges found by perturbation theory with r²SCAN.", "The heat capacity is 1.32 MJ/(m³ K). In displacements as large as classical thermal motion's, the cubic forces are 23% of the harmonic ones. The strongest bonds set that figure, which says little of a loosely held atom. Over all the modes, most of which carry little heat, the phonons' widths are on average 11.8% of their frequencies, and would be 4.6% without four-phonon scattering. Four-phonon collisions make 24% of the scattering of those that carry the heat.", "Half of the heat is carried by phonons below 55 cm⁻¹, and nine tenths below 121, in a spectrum that reaches 150. Half is carried by free paths of over 2.2 nm, in modes that hold 6.0% of the heat capacity. Half is carried by phonons that are faster than 1.5 km/s, and half by those that live longer than 2.2 ps. These medians follow whichever modes still carry the heat, so more scattering can raise them.", "By frequency, in steps of 20 cm⁻¹ from zero, the shares of the heat are 32, 9, 12, 8, 15, 13 and 10%, with 1% above 140. By branch, counted from the lowest at each wavevector, the first 6 carry 16, 18, 6, 3, 6 and 9%, and the other 6 together 41%.", "These are the 8 modes with the largest shares of the heat on this mesh of 3,375 wavevectors, each with its number of equivalent wavevectors, its frequency, speed and lifetime, and their joint share: branch 2 at q = (1/15, 1/15, 1/15), ×8, 9 cm⁻¹, 1.7 km/s, 110 ps, 8.3%; branch 1 at q = (1/15, 1/15, 1/15), ×8, 9 cm⁻¹, 1.7 km/s, 110 ps, 8.3%; branch 3 at q = (1/15, 1/15, 1/15), ×8, 14 cm⁻¹, 2.7 km/s, 18 ps, 3.2%; branch 2 at q = (2/15, 2/15, 0), ×12, 15 cm⁻¹, 1.6 km/s, 33 ps, 2.5%; branch 2 at q = (2/15, 0, 0), ×6, 8 cm⁻¹, 1.5 km/s, 45 ps, 1.7%; branch 1 at q = (2/15, 0, 0), ×6, 8 cm⁻¹, 1.5 km/s, 45 ps, 1.7%; branch 3 at q = (2/15, 0, 0), ×6, 18 cm⁻¹, 2.8 km/s, 12 ps, 1.6%; branch 2 at q = (1/5, 1/15, 1/15), ×24, 15 cm⁻¹, 1.5 km/s, 9.3 ps, 1.1%. The modes nearest Γ also stand for the longer waves that the mesh misses, so their shares, and those of the lowest frequencies, depend on the mesh. The four-phonon rates are sampled at random, so the lifetime and share of a mode that is scattered mostly that way can be far off.", "It would be 38% higher without four-phonon scattering, the same with one isotope of each element, and 1% lower by relaxation times, which treat every collision as resisting the flow. Tunnelling between modes gives 16% of it, or 0.11 W/(m K), which is left out of the shares of the heat above. Our own correction for the longest sound waves, which phono3py's mesh samples poorly, gives 9% of the conductivity. In grains of 100 nm, whose walls scatter every phonon, it is 0.58 W/(m K), or 84% as much. That includes 0.11 W/(m K) of tunnelling, which was calculated again with the walls' scattering added to the modes' widths. Of the heat in those grains, tunnelling aside, half is carried below 73 cm⁻¹ and nine tenths below 123, and the lowest three branches carry 28%. Tunnelling isn't calculated again for the mean values without four-phonon scattering and with one isotope of each element, but is held at 0.11 W/(m K).", "By the fitted force constants, the lowest optical mode at Γ is 41 cm⁻¹, with 66% of its kinetic energy on Au, 23% on Bi and 12% on Sr; and the lowest mode of the waves that double the cell, at L, is 31 cm⁻¹, moving the atoms mostly across the wavevector, with 99% of its kinetic energy on Au. Under 40 cm⁻¹ the fit can be off by tens of cm⁻¹, and can hide a weak instability. A mode can be low because its atoms are heavy, so these shares needn't show which atom is held most loosely.", "At 300 K its phonons are strongly damped. Heat then also shifts their frequencies, which is left out, and can change the value by a third or more.", "A separate calculation of its harmonic spectrum, by frozen waves, found no imaginary mode at its own wavevectors."]}, "run_times": {"this_property": ["Drawing of randomly displaced supercells: 1 s on 4 vCPUs (AMD EPYC).", "r²SCAN+rVV10 single point, 24 runs: from 19 s (32 atoms, 6 k-points) to 2.1 min (32 atoms, 24 k-points) on 4 vCPUs, summing to 22 min.", "r²SCAN+rVV10 single point, 48 runs: from 8 s (24 atoms, 18 k-points) to 37 s (32 atoms, 24 k-points) on 16 vCPUs, summing to 15 min.", "r²SCAN+rVV10 single point, 4 runs: from 3 s (32 atoms, 2×2×2 k-mesh) to 4 s (32 atoms, 24 k-points) on one H100 GPU, summing to 13 s.", "r²SCAN DFPT permittivity and Born charges with their ground state (4 atoms, 7×7×7 k-mesh, 11×11×11 k-mesh for the density and further k-points of its own for the field's response): 1.7 min on 4 vCPUs (Intel Xeon Platinum 8259CL).", "phono3py and FourPhonon, phonon Boltzmann transport with three-phonon scattering and randomly sampled four-phonon processes, after a fit of force constants to given forces (4 atoms, 3,375 three-phonon q-points): 1.9 min on 16 vCPUs (AMD EPYC).", "Together these used 6.0 vCPU-hours and 13 s of an H100."]}}